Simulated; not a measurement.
{"step": "SiClN(CH3)2* → N(CH3)2* + SiCl*", "face": "Mo₅Si₃(110)", "about": "Part of a network of reactions for the thermal atomic layer deposition of Mo5Si3 on itself. The slab was cut from the crystal at rev-vdW-DF2's lattice (a = 9.661, c = 4.905 Å), and is 6.8 Å thick, with its lowest 39% of atoms held and Si outermost. In rev-vdW-DF2 it had the lowest surface energy of 18 endings of 3 low-index faces that aren't polar, each in its smallest cell, at chemical potentials midway between those of the film's equilibria with its two neighbouring solids. In rev-vdW-DF2's tests of this slab with Cl, CO and an adatom, a finer k-mesh than the energies' moved an energy of adsorption by up to 0.01 eV (0.7%), a wider cell (where the site was the same) by 0.010 eV (0.5%), and more held layers by 0.11 eV (5.8%), where the percentages are of those energies' mean size.", "method": "Plane-wave PAW DFT in our DFT code. rev-vdW-DF2 made the structures and vibrations, from starts that learned potentials proposed, and r²SCAN+rVV10, optB88-vdW and RPBE are single points on those structures. optB88-vdW is close kin to rev-vdW-DF2, so their agreement shows little, and RPBE has no dispersion, so it binds large fragments too weakly. A star marks what is adsorbed. Each fragment is alone in its cell on a clean face, where a film that grows is crowded and rough. Energies are electronic, with no zero-point energy unless they say so. The slab is Mo30Si24, with its lowest 21 atoms held, in a cell of 1.01 nm² by 25 Å, with a dipole correction. Its k-mesh is 2×2 shifted for structures and 3×3 for energies, which are extrapolated from a Gaussian smearing of 0.2 eV. Each energy had a search for lower electronic states. rev-vdW-DF2's also tested for a magnet, and the other methods have spin only where it found one. Wavenumbers are with the slab held still, so by the reduced mass the stretch of a bond to one of its atoms is too low, by up to about half where that atom is much the lighter. Reactants and products are each at their lowest found, and apart, from runs that aren't among those timed here. Atoms count as bonded within 1.22 times the sum of their covalent radii plus 0.1 Å, and hollows of different stacking aren't told apart.", "search": "The learned potential PET-MAD began 18 scans and 40 guesses with the bonds half made, and refined the lowest, which it also tried at 24 other places. Another learned potential climbed from 32 copies of the lowest tops. DFT tried 4 of the lowest paths, and a lower one may exist. Moves between sites and conformers are taken to be faster than the step. One calculator jumped between all these structures, which is the likely cause of any warning on its trajectory's energy.", "known_errors": ["Against 15 barriers of small molecules on Ru, Rh, Ir and NiAl, derived from measurements (three are those of functionals that match molecular beams, one of them RPBE), the mean absolute error was 0.41 eV (46% of the mean size) in rev-vdW-DF2, 0.50 (55%) in r²SCAN+rVV10, 0.35 (39%) in optB88-vdW and 0.16 (18%) in RPBE. On average rev-vdW-DF2 put the 7 from the gas 0.56 eV (77%) too low, the 5 splittings on the surface 0.29 eV (31%) too low and the 3 recombinations 0.28 eV (22%) too high. In rev-vdW-DF2, 29 differences between them of over 0.2 eV (0.87 on average) were 58% off, and 86% had the right sign. So rev-vdW-DF2 missed our pass mark (0.2 eV and 25%, with differences under 50% off and 85% right in sign). RPBE met it. Trends between faces are barely tested. No measured case had a halogen, a precursor or a large ligand, or was on Mo or a silicide.", "A random 162 steps were searched again on PET-MAD alone, about three times as hard and from another seed. In rev-vdW-DF2 its top was over 0.1 eV lower (about 14% of a typical barrier) in 24, and that much higher in 11. Only 10 of the lower ones were converged saddles that lead to the products, and those were at most 0.5 eV lower.", "As a test of the program alone, VASP made r²SCAN+rVV10 single points on the same structures for 1099 steps of smaller fragments without spin. Its barriers differed from our DFT code's by a mean 0.004 eV (0.6% of their mean size), and by at most 0.03."], "outcome": "The top is a saddle that was converged on DFT's forces, with a negative curvature along its mode. DFT relaxations from its two sides gave the structures before and after it. Those could stop at 0.05 eV/Å, so either may be a shelf and no true minimum.", "top_above_the_reactants_eV": {"rev-vdW-DF2": 0.91, "r²SCAN+rVV10": 1.01, "optB88-vdW": 0.95, "RPBE": 0.99, "range": "0.10 eV, 10% of their mean size (0.10 eV without RPBE)"}, "reaction_energy_eV": {"rev-vdW-DF2": -0.33, "r²SCAN+rVV10": -0.34, "optB88-vdW": -0.29, "RPBE": -0.15, "range": "0.19 eV, 68% of their mean size (0.05 eV without RPBE)", "signs": "agree"}, "rates": {"about": "By transition-state theory, at kT/h over the highest in free energy of the top and the two sides, with no tunnelling, diffusion or count of equivalent paths. Where two fragments meet, a constant is per site, and is to be multiplied by both coverages. The adsorbate's atoms vibrate harmonically on a rigid slab, with imaginary modes and those under 50 cm⁻¹ raised to that, which understates the entropy of what is loosely bound.", "°C": [200, 300, 400], "forward": {"rev-vdW-DF2_zero_point_change_to_the_top_eV": -0.01, "rev-vdW-DF2_prefactor_over_the_top_at_300_°C_per_s": "5.3e+11", "log10_rate_constant_per_s": {"rev-vdW-DF2": [2.2, 3.8, 5.0], "r²SCAN+rVV10": [1.1, 3.0, 4.3], "optB88-vdW": [1.8, 3.5, 4.7], "RPBE": [1.4, 3.2, 4.4], "range": [1.1, 0.8, 0.7], "range_without_RPBE": [1.1, 0.8, 0.7]}}, "backward": {"rev-vdW-DF2_zero_point_change_to_the_top_eV": -0.02, "rev-vdW-DF2_prefactor_over_the_top_at_300_°C_per_s": "4.2e+12", "log10_rate_constant_per_s": {"rev-vdW-DF2": [-0.5, 1.8, 3.5], "r²SCAN+rVV10": [-1.7, 0.8, 2.6], "optB88-vdW": [-0.5, 1.8, 3.5], "RPBE": [0.6, 2.7, 4.2], "range": [2.3, 1.9, 1.6], "range_without_RPBE": [1.2, 1.0, 0.9]}}}, "in_rev-vdW-DF2": {"apart": {"SiClN(CH3)2*": "Si to 2 Mo", "N(CH3)2*": "N to 2 Mo", "SiCl*": "Si to 2 Mo and 1 Si"}, "along_the_path": {"before": {"eV_against_the_top_on_the_structures_mesh": -0.15, "parting_N5–Si10_Å": 1.99, "bonded": "N to 1 Si; Si to 2 Mo"}, "top": {"eV_against_the_top_on_the_structures_mesh": 0.0, "parting_N5–Si10_Å": 2.52, "bonded": "N to 1 Si; Si to 2 Mo"}, "after": {"eV_against_the_top_on_the_structures_mesh": -0.69, "parting_N5–Si10_Å": 4.24, "bonded": "N to 1 Si; Si to 2 Mo and 1 Si"}}, "at_the_top": {"bonds_to_the_slab_Å": {"N5–Si(s)": [1.91], "Si10–Mo(s)": [2.4, 2.52]}, "own_bonds_Å": {"C1–N5": 1.47, "N5–C6": 1.47, "Si10–Cl11": 2.09}, "bader_charge_e": -0.57, "bader_charges_e": {"C1": 0.29, "N5": -1.29, "C6": 0.29, "Si10": 0.78, "Cl11": -0.74}, "work_function_eV": {"clean": 4.92, "with_it": 4.32}, "d_band_centre_of_the_bonded_atoms_when_clean_eV": -0.32, "largest_move_of_a_slab_atom_Å": 0.27, "wavenumbers_cm-1": "135i 43 80 95 130 166 186 237 247 264 271 300 356 491 534 873 1011 1058 1103 1116 1190 1377 1400 1414 1423 1431 1440 2872 2895 2950 2954 2996 3001", "structure_Å": "C1 0.00 0.00 2.88; H2 -0.17 -1.06 3.13; H3 0.31 0.54 3.79; H4 -0.95 0.43 2.53; N5 1.04 0.13 1.84; C6 2.33 -0.31 2.39; H7 3.13 -0.15 1.66; H8 2.55 0.27 3.30; H9 2.32 -1.39 2.66; Si10 1.38 2.50 1.06; Cl11 0.55 3.24 2.83; Si(s) 0.47 -0.58 0.17; Mo(s) 2.67 3.63 -0.78; Mo(s) 0.69 1.67 -1.08"}}, "run_times": ["a search for a fragment's poses with the learned potential PET-MAD (65 atoms): 469 s on 16 vCPUs (Intel Xeon).", "a search for a step's saddles with the learned potential PET-MAD (65 atoms): 568 s on 16 vCPUs (Intel Xeon).", "rev-vdW-DF2 search for a saddle and its ends in our DFT code, with the learned potential PET-MAD choosing the steps, 2 runs (65 atoms): 573 to 627 s each on 16 vCPUs (AMD EPYC, Intel Xeon).", "rev-vdW-DF2 relaxation of a slab in our DFT code (54 atoms): 20 s on 16 vCPUs (AMD EPYC).", "rev-vdW-DF2 single point on a slab in our DFT code, with a search for lower electronic states, 3 runs (54 to 65 atoms): 17 to 268 s each on 16 vCPUs (AMD EPYC, Intel Xeon).", "r²SCAN+rVV10 single point on a slab in our DFT code, with a search for lower electronic states, 2 runs (54 to 65 atoms): 51 to 174 s each on 16 vCPUs (AMD EPYC, Intel Xeon).", "optB88-vdW single point on a slab in our DFT code, with a search for lower electronic states, 2 runs (54 to 65 atoms): 41 to 43 s each on 16 vCPUs (Intel Xeon).", "RPBE single point on a slab in our DFT code, with a search for lower electronic states, 2 runs (54 to 65 atoms): 24 to 41 s each on 16 vCPUs (AMD EPYC, Intel Xeon).", "searches for saddles and their ends with a learned potential, and not DFT (65 atoms): 29 s on one shared H100.", "rev-vdW-DF2 force constants of an adsorbate by finite differences in our DFT code, 2 runs (65 atoms): 400 to 424 s each on 16 vCPUs (AMD EPYC)."]}